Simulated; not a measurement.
{"formula": "Sc6Rh5Ge", "space_group": "Immm", "property": "Bader charges", "method": {"name": "r²SCAN, with Bader's analysis of the density", "program": "our DFT code", "known_error": "In our tests on over 100 crystals, our DFT code's and VASP's mean charges of an element differed by 0.01 e in the median, and by about 0.3 e at most, in perchlorates, where our DFT code's match a calculation with all the electrons."}, "notes": ["A Bader charge is not an oxidation state: in a salt it's usually smaller, and in an alloy it also counts how the atoms share the space.", "Our own script averages the atoms' charges, and gives any maximum of the density on a bond between two like atoms of a non-metal or metalloid to those atoms.", "Electrons between the atoms, as in an electride, count as an atom's unless the density has a maximum there."], "structure": {"cell": {"a": 4.56, "b": 6.472, "c": 13.777}, "sites": [["Sc", "4g", 0, 0.2435, 0], ["Sc", "8l", 0, 0.2527, 0.3312], ["Rh", "2b", 0, 0.5, 0.5], ["Rh", "4i", 0, 0, 0.1668], ["Rh", "4j", 0.5, 0, 0.3322], ["Ge", "2c", 0.5, 0.5, 0]], "relaxed_in": "r²SCAN", "starting_structure": "a calculated one from the Alexandria database"}, "values": {"mean_charges_e": {"Sc": 1.57, "Rh": -1.62, "Ge": -1.32}, "mean_basin_volumes_Å3": {"Sc": 10.3, "Rh": 23.6, "Ge": 23.2}}, "ground_state": {"method": "r²SCAN", "program": "our DFT code", "energy_above_hull_meV_per_atom": 71, "magnetic_order": "none"}, "run_times": {"this_property": ["Our DFT code, r²SCAN single point with Bader charges (12 atoms, 480 k-points): 16 s on 16 vCPUs (AMD EPYC)."]}}